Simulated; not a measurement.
{"subject": "Segregation of H as an interstitial to the coincidence interface of NiAl(110) with two sheets of graphene", "series": ["Guests as interstitials at the coincidence interface of NiAl(110) with two sheets of graphene, in which the guest changes", "H as an interstitial at the interfaces of NiAl (CsCl type), in which the other material or the faces that meet changes"], "method": "Plane-wave PAW r²SCAN+rVV10, at a cutoff of 510 eV, with no spin–orbit coupling, zero-point energy or entropy. The periodic cell has 188 sites and one guest for every 1.04 nm² of the interface, 8.6 Å from its images. Its size is fixed, and its second interface, whose atoms are held, is 13.7 Å away across the NiAl. The learned potential PET-MAD proposed forms at the interface from 66 starts. r²SCAN+rVV10 relaxed 16 of those forms, mostly the likeliest to be lowest. The perfect crystal, in a cell of 128 sites, was searched likewise. Throughout, the perfect crystal included, the guest is an added atom. It may prefer another sort of site, which isn't compared here. A guest beside a vacancy wasn't tried, and a large one may lie lower there. Nor was it tried on the sites of the C or inside that, where it may lie lower. Relaxations ran to 0.015 eV/Å, looser than the program's default, on 5 k-points with a Gaussian smearing of 0.25 eV. Each energy is a single point on 29 k-points, at a smearing of 0.15 eV, with a search for lower electronic states, extrapolated to no smearing. In those the program solves a few k-points and interpolates to the rest, which isn't its default, and the search's trials take a coarser mesh. The other cells' meshes are about as dense. The other methods are such single points on r²SCAN+rVV10's lowest structures, scaled to their own volume of NiAl: rev-vdW-DF2 (480 eV, lengths × 1.0083) and RPBE+D4 (480 eV, lengths × 0.9979). Neighbours are an element's atoms up to 1.25 times as far as its nearest. A segregation energy is a form's energy less that of the guest's lowest form in the perfect crystal, so a negative one means that the interface binds it. Whether the guest would dissolve or precipitate isn't tested.", "known_errors": "In our tests on 6 cases at interfaces, twice the area moved the lowest segregation energy by 0.04 eV on average (8% of the mean size, and at most 0.11 eV), and the change in the work of separation by 0.07 eV on average (8% of the mean size, and at most 0.18 eV). Harder searches on other potentials found a form over 0.05 eV lower, in the bulk or at the interface, in none of 20 random cases, and on the faces in 4 of 20. None of those tests had a compound wire or SiO2. An added guest in a conducting compound has many forms. ", "lab_check": "Too few measurements could be compared to pass or fail our segregation energies at interfaces. Against the only one, a loosely measured enthalpy at Al's interface with Al₂O₃, r²SCAN bound the guest too weakly, by 57% of the measured size.", "clean_interface": {"method": "r²SCAN+rVV10", "surface_cells_of_wire_and_partner": [9, 20], "angle_between_their_shortest_lattice_vectors_deg": 30.0, "wire_strain_percent": 0, "partner_principal_strains_percent": [0.8, -1.2], "wire_thickness_A": 13.7, "partner_thickness_A": 7.0, "wire_atoms_in_a_full_layer": 18, "wire_atoms_added_at_the_interface": 0, "wires_outer_layers": [{"atoms": 18, "spacing_from_the_partners_first_layer_A": 3.64}], "pairs_across_the_interface": {"Al-C": {"shortest_A": 3.58}, "Ni-C": {"shortest_A": 3.73}}, "work_of_separation_J_m2": 0.39, "work_of_parting_one_layer_within_the_wire_J_m2": 4.08, "found_by": "learned potentials' searches over translations and the number of the wire's formula units, with the lowest forms relaxed in r²SCAN+rVV10. The orientation and termination were chosen, and the interface was kept sharp."}, "in_the_perfect_crystal": [{"form": "interstitial", "r²SCAN+rVV10": {"nearest_site_of_the_clean_cell_A": 1.43, "guest_to_neighbours_A": {"Ni": [1.57, 1.57], "Al": [2.06, 2.06, 2.06, 2.06]}, "guest_Voronoi_volume_A3": 6.6, "largest_move_of_the_host_A": 0.14, "guest_Bader_charge_e": -0.65, "guest_Hirshfeld_moment_muB": 0.0}, "rev-vdW-DF2": {"guest_Hirshfeld_moment_muB": 0.0}, "RPBE+D4": {"guest_Hirshfeld_moment_muB": 0.0}}], "at_the_interface": [{"form": "interstitial, 0.9 Å from the plane", "such_places_per_nm2": 1.92, "r²SCAN+rVV10": {"nearest_site_of_the_clean_cell_A": 1.74, "guest_to_neighbours_A": {"Ni": [1.67, 1.67], "Al": [1.99]}, "guest_Voronoi_volume_A3": 12.3, "largest_move_of_the_host_A": 0.09, "guest_Bader_charge_e": -0.45, "guest_Hirshfeld_moment_muB": 0.0, "segregation_energy_eV": -1.21}, "rev-vdW-DF2": {"guest_Hirshfeld_moment_muB": 0.0}, "RPBE+D4": {"guest_Hirshfeld_moment_muB": 0.0}}, {"form": "interstitial, 0.9 Å from the plane", "such_places_per_nm2": 0.96, "r²SCAN+rVV10": {"nearest_site_of_the_clean_cell_A": 1.74, "guest_to_neighbours_A": {"Ni": [1.67, 1.67], "Al": [2.01, 2.47]}, "guest_Voronoi_volume_A3": 12.2, "largest_move_of_the_host_A": 0.1, "guest_Bader_charge_e": -0.44, "guest_Hirshfeld_moment_muB": 0.0, "segregation_energy_eV": -1.21}}, {"form": "interstitial, 0.9 Å from the plane", "such_places_per_nm2": 1.92, "r²SCAN+rVV10": {"nearest_site_of_the_clean_cell_A": 1.74, "guest_to_neighbours_A": {"Ni": [1.67, 1.67], "Al": [2.0, 2.48]}, "guest_Voronoi_volume_A3": 12.4, "largest_move_of_the_host_A": 0.09, "guest_Bader_charge_e": -0.45, "guest_Hirshfeld_moment_muB": 0.0, "segregation_energy_eV": -1.21}}, {"form": "interstitial, 0.9 Å from the plane", "such_places_per_nm2": 1.92, "r²SCAN+rVV10": {"nearest_site_of_the_clean_cell_A": 1.74, "guest_to_neighbours_A": {"Ni": [1.67, 1.67], "Al": [2.01, 2.47]}, "guest_Voronoi_volume_A3": 12.5, "largest_move_of_the_host_A": 0.09, "guest_Bader_charge_e": -0.44, "guest_Hirshfeld_moment_muB": 0.0, "segregation_energy_eV": -1.21}}, {"form": "interstitial, 0.9 Å from the plane", "such_places_per_nm2": 1.92, "r²SCAN+rVV10": {"nearest_site_of_the_clean_cell_A": 1.74, "guest_to_neighbours_A": {"Ni": [1.67, 1.67], "Al": [2.02, 2.46]}, "guest_Voronoi_volume_A3": 12.5, "largest_move_of_the_host_A": 0.08, "guest_Bader_charge_e": -0.44, "guest_Hirshfeld_moment_muB": 0.0, "segregation_energy_eV": -1.21}}, {"form": "interstitial, 0.9 Å from the plane", "such_places_per_nm2": 1.92, "r²SCAN+rVV10": {"nearest_site_of_the_clean_cell_A": 1.74, "guest_to_neighbours_A": {"Ni": [1.67, 1.67], "Al": [2.01, 2.47]}, "guest_Voronoi_volume_A3": 12.5, "largest_move_of_the_host_A": 0.08, "guest_Bader_charge_e": -0.45, "guest_Hirshfeld_moment_muB": 0.0, "segregation_energy_eV": -1.21}}], "lowest_form": {"segregation_energy_eV": {"r²SCAN+rVV10": -1.21, "rev-vdW-DF2": -1.08, "RPBE+D4": -1.06}, "agreement": "The methods agree on the sign. In r²SCAN+rVV10, rev-vdW-DF2 and RPBE+D4 the interface binds the guest. They span 0.15 eV, or 12% of the largest."}, "cohesion": {"method": "The cell is parted between its two materials by 13 Å of vacuum, with a dipole correction, and relaxed. The change in the work of separation is the guest's energy on the faces less that in its lowest form at the interface (Rice and Wang's measure), so a positive one strengthens it and a negative one embrittles it. This is ideal brittle parting, with no plasticity, and it matters only as far as the guest gathers there. r²SCAN+rVV10 relaxed 4 of the potential's forms on the faces. The two materials stay joined at the cell's second interface.", "lab_check": "This sort missed its lab check, of the sign of a guest's effect on adhesion. With the guest in the lowest form that counted on either face, r²SCAN (in some cases r²SCAN+rVV10) had the right sign in 12 of 13 cases where it lowers a measured adhesion, and in 6 of 11 where it raises one (3 of 11 before we found values on oxides' faces unsound, and stopped counting them). With the guest kept on the wire's face those were 9 of 13 and 9 of 11. Most of the measurements are loose, and a bare face can be far more reactive than a real one.", "with_the_guest_on_the_face_of_the_wire": {"form": "added, 0.8 Å beyond the outermost plane of the face of NiAl", "r²SCAN+rVV10": {"guest_to_neighbours_A": {"Ni": [1.68, 1.68], "Al": [2.01, 2.48]}, "largest_move_of_the_host_A": 0.15, "guest_Bader_charge_e": -0.45, "guest_Hirshfeld_moment_muB": 0.0, "change_in_work_function_eV": -0.05, "segregation_energy_eV": -1.21}, "rev-vdW-DF2": {"guest_Hirshfeld_moment_muB": 0.0}, "RPBE+D4": {"guest_Hirshfeld_moment_muB": 0.0}, "change_in_work_of_separation_eV_per_guest": {"r²SCAN+rVV10": 0.0, "rev-vdW-DF2": 0.01, "RPBE+D4": -0.02}, "at_this_coverage": {"r²SCAN+rVV10": {"J_m2": 0.0, "percent_of_the_clean_work": 0.0}}, "agreement": "In r²SCAN+rVV10, rev-vdW-DF2 and RPBE+D4 the value is within 0.05 eV of zero."}, "with_the_guest_on_the_face_of_the_other_material": {"form": "added, 1.6 Å beyond the outermost plane of the face of C", "r²SCAN+rVV10": {"guest_to_neighbours_A": {"C": [1.12]}, "largest_move_of_the_host_A": 0.52, "guest_Bader_charge_e": 0.04, "guest_Hirshfeld_moment_muB": 0.06, "change_in_work_function_eV": -0.19, "segregation_energy_eV": 0.77}, "rev-vdW-DF2": {"guest_Hirshfeld_moment_muB": 0.0}, "RPBE+D4": {"guest_Hirshfeld_moment_muB": 0.04}, "change_in_work_of_separation_eV_per_guest": {"r²SCAN+rVV10": 1.98, "rev-vdW-DF2": 1.86, "RPBE+D4": 1.91}, "at_this_coverage": {"r²SCAN+rVV10": {"J_m2": 0.31, "percent_of_the_clean_work": 78.3}}, "agreement": "The methods agree on the sign. In r²SCAN+rVV10, rev-vdW-DF2 and RPBE+D4 it raises the work of this parting, which isn't the easiest. They span 0.12 eV, or 6% of the largest."}}, "structure": {"about": "The lowest form at the interface, relaxed in r²SCAN+rVV10, in Å, from the guest outwards. The interface is normal to z.", "cell": [[8.573, 0.0, 0.0], [0.0, 12.123, 0.0], [-4.121, 0.0, 20.717]], "atoms": "H 0.00 0.00 0.00; Ni -1.35 0.27 -0.95; Ni 1.35 0.27 -0.95; Al 0.00 -1.82 -0.81; Al 0.00 2.36 -0.81; Al 0.00 0.27 -2.93; C 0.66 0.70 2.78; C -0.77 0.71 2.78; C 1.38 -0.51 2.78; C -1.49 -0.51 2.78; C 0.66 -1.72 2.77; C -0.77 -1.72 2.77; Al -2.86 -1.75 -0.80; Al 2.86 -1.75 -0.80; C 1.37 1.92 2.78; Ni -1.42 -1.75 -2.90; Ni 1.42 -1.75 -2.90; C -1.49 1.92 2.78; Al -2.86 2.28 -0.79; Al 2.86 2.28 -0.79; Ni -1.42 2.28 -2.89; Ni 1.42 2.28 -2.89; C 2.80 -0.51 2.78; Al -2.85 0.27 -2.87; Al 2.85 0.27 -2.87; C -2.91 -0.51 2.78; Ni 1.44 -3.78 -0.97; Ni -1.44 -3.78 -0.97; C 0.66 3.13 2.77; C -0.77 3.13 2.77; C 1.38 -2.93 2.77; C -1.49 -2.93 2.77; C 2.80 1.92 2.77; Ni 4.29 0.27 -0.96; C -2.91 1.92 2.77; C 3.52 0.70 2.78; C -3.63 0.70 2.78; Ni -1.45 4.32 -0.97; Ni 1.45 4.32 -0.97; Al 0.00 -3.78 -2.89; C 3.52 -1.72 2.78; C -3.63 -1.72 2.78; C 2.80 -2.93 2.77; C -2.91 -2.93 2.77; C 0.66 -4.14 2.77; C -0.77 -4.14 2.77; Ni -1.44 0.27 -4.91; Ni 1.44 0.27 -4.91; Al 0.00 4.32 -2.89; Al 0.00 -1.75 -4.92; C 1.38 4.34 2.77; C -1.49 4.34 2.77; Al 0.00 2.29 -4.92; C 3.52 3.13 2.77; Ni 4.29 -1.75 -2.91; C -3.63 3.13 2.77; Al -2.86 -3.77 -2.89; Al 2.86 -3.77 -2.89; Ni 4.29 2.28 -2.90; Ni 4.29 -3.77 -0.97; Al 0.00 -5.80 -0.79; C 2.80 4.34 2.77; C -2.91 4.34 2.77; Al -2.86 4.30 -2.89; Al 2.86 4.30 -2.89; Al -2.86 -1.75 -4.91; Al 2.86 -1.75 -4.91; C 3.52 -4.14 2.77; Al -2.86 2.29 -4.91; Al 2.86 2.29 -4.91; C -0.06 -0.54 6.11; Ni 4.29 4.30 -0.97; C -3.63 -4.14 2.77; C 1.37 -5.36 2.77; C -0.77 0.67 6.11; C -1.49 -5.36 2.77; C 0.66 5.55 2.76; C -0.77 5.55 2.76; C 1.37 -0.54 6.11; Ni -1.43 -3.77 -4.90; Ni 1.43 -3.77 -4.90; C -0.06 1.88 6.11; C -0.77 -1.75 6.11; C 2.09 0.67 6.11; Al -2.87 -5.79 -0.79; Al 2.87 -5.79 -0.79; Ni 4.29 0.27 -4.90; C -2.20 0.67 6.11; C 1.37 1.88 6.10; Ni -1.44 -5.79 -2.90; Ni 1.44 -5.79 -2.90; C 2.80 -5.36 2.77; Ni 1.43 4.31 -4.90; Ni -1.43 4.31 -4.90; C 2.09 -1.75 6.11; C -2.91 -5.36 2.77; C -2.20 -1.75 6.11; C -0.06 -2.97 6.11; C -2.92 -0.54 6.11; C -0.77 3.09 6.10; C 1.37 -2.97 6.11; Al 0.00 0.27 -6.93; C -2.92 1.88 6.11; C 3.52 5.55 2.77; C 2.09 3.09 6.10; C -3.63 5.55 2.77; C -2.20 3.09 6.11; Ni 1.43 -1.75 -6.95; Ni -1.43 -1.75 -6.95; C -2.92 -2.97 6.11; C -0.77 -4.18 6.11; Ni -1.43 2.29 -6.95; Ni 1.43 2.29 -6.95; C -0.06 4.31 6.10; Al -2.86 0.27 -6.93; Al 2.86 0.27 -6.93; C -4.34 -0.54 6.11; Ni 4.29 -3.78 -4.90; C 1.37 4.31 6.10; Al 0.00 -5.79 -4.92; C 2.09 -4.18 6.11; C -2.20 -4.18 6.11; C -4.34 1.88 6.10; Ni 4.29 -5.80 -2.91; Ni 4.29 4.31 -4.90; Al 0.00 -3.77 -6.93; C -5.06 0.67 6.11; C -2.92 4.31 6.11; C -4.34 -2.97 6.11; Al -2.85 -5.79 -4.92; Al 2.86 -5.79 -4.92; C -5.06 -1.75 6.11; C -0.06 -5.39 6.11; Al 0.00 4.31 -6.93; C 1.37 -5.39 6.10; C -0.77 5.52 6.10; Ni 4.29 -1.76 -6.95; Al -2.86 -3.77 -6.93; Al 2.86 -3.77 -6.93; Ni 4.29 2.29 -6.95; C 2.09 5.52 6.10; C -5.06 3.09 6.10; C -2.20 5.52 6.11; C -4.34 4.31 6.11; Al -2.86 4.31 -6.93; Al 2.86 4.31 -6.93; C -2.92 -5.39 6.11; C -5.06 -4.18 6.11; Ni -1.43 0.27 -8.94; Ni 1.43 0.27 -8.94; Al 0.00 -1.75 -8.96; Ni -1.43 -5.79 -6.95; Ni 1.43 -5.79 -6.95; C -4.34 -5.39 6.10; Al 0.00 2.29 -8.96; Al 2.86 -1.75 -8.96; C -5.06 5.52 6.10; Al 2.86 2.29 -8.96; Al -1.26 0.27 9.66; Al 1.60 0.27 9.66; Ni -1.43 -3.77 -8.94; Ni 1.43 -3.77 -8.94; Ni 4.29 0.27 -8.94; Ni 0.16 -1.75 9.84; Ni 4.29 -5.80 -6.95; Ni 1.43 4.31 -8.94; Ni -1.43 4.31 -8.94; Ni 0.17 2.29 9.84; Ni -2.69 -1.75 9.84; Al -1.26 -3.78 9.66; Ni -2.69 2.29 9.84; Al 1.60 -3.77 9.66; Al -4.12 0.26 9.66; Ni 4.29 -3.78 -8.94; Al -1.26 4.31 9.67; Al 0.00 -5.80 -8.96; Al 1.59 4.31 9.66; Al 5.71 -1.75 -8.96; Ni 4.29 4.31 -8.94; Al 5.72 2.29 -8.96; Al 2.86 -5.80 -8.96; Al -4.12 -3.77 9.66; Al -4.12 4.31 9.66; Ni 0.17 -5.79 9.84; Ni -5.55 -1.75 9.84; Ni -5.55 2.29 9.84; Ni -2.69 -5.79 9.84; Al 5.72 -5.80 -8.96; Ni -5.55 -5.80 9.84"}, "run_times": ["r²SCAN+rVV10 stresses of the perfect crystal, for its lattice, in the DFT code (2 atoms): 11 s on 16 vCPUs (AMD EPYC).", "relaxations with the learned potential PET-MAD, which propose the guest's sites, 4 runs (128 to 188 atoms): 97 to 977 s each on 16 vCPUs (AMD EPYC, Intel Xeon).", "r²SCAN+rVV10 relaxation, 21 runs (128 to 189 atoms): 170 to 2,502 s each on 8 vCPUs (AMD EPYC, AMD EPYC 9755, Intel Xeon).", "r²SCAN+rVV10 single point, with a search for lower electronic states, in the DFT code, 10 runs (128 to 189 atoms): 395 to 1,563 s each on 16 vCPUs (AMD EPYC, AMD EPYC 9755, Intel Xeon, Intel Xeon 6975P-C).", "rev-vdW-DF2 stresses of the perfect crystal, for its lattice, in the DFT code (2 atoms): 11 s on 16 vCPUs (AMD EPYC).", "rev-vdW-DF2 single point, with a search for lower electronic states, in the DFT code, 4 runs (128 to 189 atoms): 103 to 1,278 s each on 16 vCPUs (AMD EPYC, Intel Xeon).", "RPBE+D4 stresses of the perfect crystal, for its lattice, in the DFT code (2 atoms): 8 s on 16 vCPUs (AMD EPYC).", "RPBE+D4 single point, with a search for lower electronic states, in the DFT code, 4 runs (128 to 189 atoms): 112 to 967 s each on 16 vCPUs (Intel Xeon).", "r²SCAN+rVV10 relaxation, 6 runs (188 to 189 atoms): 398 to 1,673 s each on 16 vCPUs (AMD EPYC, AMD EPYC 9R45, Intel Xeon).", "r²SCAN+rVV10 relaxation (188 atoms): 45 s on one H100.", "r²SCAN+rVV10 single point, with a search for lower electronic states, in the DFT code, 3 runs (189 atoms): 63 to 139 s each on one H100.", "rev-vdW-DF2 single point, with a search for lower electronic states, in the DFT code, 3 runs (188 to 189 atoms): 32 to 42 s each on one H100.", "RPBE+D4 single point, with a search for lower electronic states, in the DFT code, 3 runs (188 to 189 atoms): 29 to 56 s each on one H100."]}